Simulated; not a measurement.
{"formula": "Ca6GaN5", "space_group": "P6_3/mcm", "property": "orbital make-up of the electronic states", "method": {"name": "r²SCAN, with Löwdin's projections of the states", "program": "our DFT code", "known_error": "In our tests on 61 crystals, our DFT code and VASP agreed within 0.05 eV on a centre and 1 point on a share nine times in ten, but another choice of orbitals often changes a share by 10 to 60% of itself, and typically moves a centre by 0.1 eV, or by 0.3 for an early metal's d and 0.7 for a metal's p."}, "notes": ["Our DFT code projects the states on free atoms' orbitals, made orthogonal by Löwdin's method, and our own script averages over energy, so counts and shares are approximate.", "A shell's centre is the mean energy of the middle 80% of its filled states, over all its element's atoms, and its marks are the means around their 10% and 90% points. Its count includes its share of the bonds, so a formally empty shell has one too.", "What a shell has below the lowest energy that is counted, as in the 2s bands of N, O and F, is left out, so its count can be short.", "Energies are from the valence-band top, and states are counted down to −12 eV, or −17 for Ga 4s. A shell may have gaps between its marks, so its centre is a mean and needn't be a level. Weight in a distant band can pull a mark far out, and the centre too.", "The shares of the highest filled and the lowest empty state are means over any states that are degenerate with them. Those within 0.3 eV can differ, since a flatter band nearby can outweigh that state.", "The empty d shell of Ca is projected on for the shares, and not for the counts.", "The d shell of Ca is wide enough to take in part of the neighbours' states, so its weight in the filled states can be too high."], "caution": "Some of these results are doubtful; see the notes after them.", "values": {"filled_shells": {"Ga 4s": {"electrons_per_atom": 0.9, "centre_eV": -7.74, "lower_mark_eV": -14.0, "upper_mark_eV": -4.6}, "Ga 4p": {"electrons_per_atom": 1.3, "centre_eV": -2.75, "lower_mark_eV": -8.6, "upper_mark_eV": -1.9}, "N 2p": {"electrons_per_atom": 4.7, "centre_eV": -0.98, "lower_mark_eV": -2.8, "upper_mark_eV": -0.2}}, "shares_within_0.3_eV_of_the_valence_band_top_percent": {"N 2p": 80, "Ca 3d": 16, "the rest": 4}, "shares_within_0.3_eV_of_the_conduction_band_bottom_percent": {"Ca 3d": 35, "N 2p": 8, "the rest": 57}, "shares_of_the_highest_filled_state_percent": {"N 2p": 81, "Ca 3d": 17, "the rest": 2}, "shares_of_the_lowest_empty_state_percent": {"Ca 3d": 33, "N 2p": 3, "the rest": 65}}, "structure": {"cell": {"a": 6.287, "c": 12.131}, "sites": [["Ca", "12k", 0.4099, 0, 0.1228], ["Ga", "2a", 0, 0, 0.25], ["N", "4d", "1/3", "2/3", 0], ["N", "6g", 0.7036, 0, 0.25]], "relaxed_in": "r²SCAN", "starting_structure": "a calculated one from the Materials Project"}, "ground_state": {"method": "r²SCAN", "program": "our DFT code", "energy_above_hull_meV_per_atom": 0, "magnetic_order": "none"}, "notes_on_the_results": {"notes": ["The rest of the states lies in shells that aren't named, such as most elements' outer s, or in no orbital, as between the atoms. At the conduction-band bottom it is so large that the named shells are a poor description. Most metals' empty p shells aren't projected on, so their neighbours' counts and shares take in part of that weight.", "The remaining notes are on the crystal's structure and ground state.", "At its size, the gap in r²SCAN is typically 20 to 40% too narrow, by our tests, and can be under half the real one."]}, "run_times": {"this_property": ["Our DFT code, r²SCAN single point with density of states, 2 runs (24 atoms, 75 k-points, 500-point k-mesh for the density of states): 16 to 17 s each on 16 vCPUs (AMD EPYC).", "Of these, the runs added for the analysis of the shells (methods run: r²SCAN) used 4.5 vCPU-minutes.", "Of these, the runs added for the analysis of the band edges (methods run: r²SCAN) used 4.3 vCPU-minutes.", "A calculation may also rest on runs that weren't added for it."]}}